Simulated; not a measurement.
{"formula": "GaC3NH12", "space_group": "R3m", "property": "spin–orbit splittings at the band edges", "method": {"name": "r²SCAN with spin–orbit coupling", "program": "dft", "known_error": "In our tests on 11 semiconductors with no atom heavier than tellurium, r²SCAN's split-off energies were typically 5% under the measured ones (in Carrier and Wei, arXiv:cond-mat/0403409), while its gaps are usually too narrow, and its spin splittings have had only one test against measurement (Sakano et al., arXiv:1205.3005)."}, "notes": ["The bands, and so the gap, were made self-consistent with spin–orbit coupling, with no atom moved.", "Coordinates of k are in the reciprocal axes of the conventional cell.", "The remaining notes are on the crystal's structure and ground state.", "In a crystal of molecules, the gap in r²SCAN+rVV10 was typically 35 to 45% narrower than by G₀W₀ in our tests."], "structure": {"cell": {"a": 9.101, "c": 6.494}, "sites": [["N", "3a", 0, 0, 0.0033], ["H", "9b", 0.0889, 0.9111, 0.248], ["H", "9b", 0.2361, 0.7639, 0.3049], ["H", "18c", 0.023, 0.2417, 0.0237], ["Ga", "3a", 0, 0, 0.6852], ["C", "9b", 0.0882, 0.9118, 0.0794]], "relaxed_in": "r²SCAN+rVV10", "starting_structure": "a measured one from the Crystallography Open Database"}, "values": {"r²SCAN_gap_without_the_coupling_eV": 6.05, "r²SCAN_gap_with_the_coupling_eV": 6.05, "valence_top_at": "zone-boundary point k = (0.5, 0.5, 0)", "conduction_bottom_at": "zone-boundary point k = (0.5, 0, 0.5)", "valence_spin_splitting_meV": 0, "valence_spin_splitting_coefficient_α_eV_Å": 0.06, "conduction_spin_splitting_meV": 0, "conduction_spin_splitting_coefficient_α_eV_Å": "under 0.05"}, "ground_state": {"method": "r²SCAN+rVV10", "program": "dft", "energy_above_hull_meV_per_atom": 195, "magnetic_order": "none"}, "notes_on_the_results": {"notes": ["Without the coupling, neither edge is a threefold level that lies clear of the other bands, so no split-off energy is given.", "Spins at the valence edge: the band's two branches lie within 1 meV of each other. Near the zone-boundary point k = (0.5, 0.5, 0) they part by 2αk, with a linear coefficient α of 0.06 eV Å roughly along [0 0 1], under 0.05 along [1 1 0], and next to nothing at right angles to both. The spins mix Rashba's pattern with Dresselhaus's. Their component along any one axis makes up at most 78% of their squared length, with each direction of k weighted by its splitting squared. The points that are equivalent to it, or nearly, have other axes, and over them all the share is 41%. Rashba's pattern makes up 83% of the spins' squared length, with the same weights.", "Spins at the conduction edge: the band's two branches lie within 1 meV of each other. Near the zone-boundary point k = (0.5, 0, 0.5) they have no splitting that is linear in k, or one with a coefficient under 0.05 eV Å. The fit gives about 0.007, which is too small to be resolved here.", "The remaining notes are on the crystal's structure and ground state.", "Its volume ends 7% smaller than in the measured structure from which it began. The calculation leaves out thermal and zero-point expansion."]}, "run_times": {"this_property": ["r²SCAN single point, 2 runs (17 atoms): 5 s (4×4×4 k-mesh) and 10 s (224 k-points) on 4 vCPUs (AMD EPYC).", "r²SCAN single point with band energies, 2 runs (17 atoms, 4×4×4 k-mesh): 11 s (bands at 46 k-points) and 14 s (bands at 64 k-points) on 4 vCPUs (AMD EPYC).", "r²SCAN+SOC single point with band energies (17 atoms, 4×4×4 k-mesh, with a search for the band edges over many further k-points): 8 s on 16 vCPUs (AMD EPYC).", "Together these used 4.8 vCPU-minutes."]}}